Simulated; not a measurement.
{"formula": "In3AlSb4", "space_group": "P-43m", "property": "point defect", "of": {"defect": "C on Sb's site"}, "method": {"name": "r²SCAN+rVV10 supercell at one k-point, searched from several starting structures in PBEsol, corrected for its size, and set against HSE06's band edges", "program": "VASP 6.6.1, with our DFT code for the band edges and the permittivity, and pydefect 0.10.1 for the correction", "known_error": "Twenty-four acceptors' levels were 0.26 eV from measured ones on average, and mostly too deep; formation energies were 0.5 eV off for Schottky and Frenkel pairs, nearly all in halides, and a like calculation of neutral oxygen vacancies was 0.8 eV off."}, "notes": ["Charges from +1 to −1 were calculated, in a supercell of 48 atoms whose images lie 11.1 Å apart. There, at one mean-value k-point, away from Γ, VASP relaxed eight defect structures with PBEsol, and then, with r²SCAN+rVV10, the best at each charge that the defect held. A relaxation stops, often at its first step in the second functional, once it is predicted to gain under 4 meV more in the first or 8 meV in the second, and that gain is counted. One that runs out of steps may have up to 50 meV left. The size correction (after Kumagai and Oba) uses a static permittivity of 15.2.", "Only the nearest neighbours are listed, so longer bonds may be left out.", "The remaining notes are on the crystal's structure and ground state.", "Without spin–orbit coupling, a narrow gap in r²SCAN+rVV10 of a compound of Sb, Te, Hg or Tl can be too wide as well as too narrow.", "With spin–orbit coupling a gap in r²SCAN+rVV10 is usually too narrow, so it needn't be nearer the real one than the gap without."], "caution": "Some of these results are doubtful; see the notes after them.", "values": {"host_band_gap_eV": 0.84, "stable_charges": [0, -1], "transition_levels": [{"charges": "0/-1", "above_valence_band_eV": 0.03, "below_conduction_band_eV": 0.81, "kind": "shallow acceptor"}], "formation_energy_with_fermi_level_at_valence_band_top_eV": {"0": 3.02, "-1": 3.05}, "formation_energy_with_fermi_level_in_mid_gap_eV": 2.63, "growth_for_these_energies": {"favours_the_defect": "most", "chemical_potentials_from_elements_at_0_K_eV": {"C": 0.0, "Sb": -0.09}, "in_equilibrium_with": ["the phases into which the crystal would decompose, in its place", "elemental C", "solid InSb from the Materials Project", "solid Al₄C₃ from the Materials Project"]}}, "structure": {"cell": {"a": 6.427}, "sites": [["In", "3c", 0, 0.5, 0.5], ["Al", "1a", 0, 0, 0], ["Sb", "4e", 0.2415, 0.2415, 0.2415]], "relaxed_in": "r²SCAN+rVV10", "starting_structure": "an ordered model of a disordered alloy, made by putting other elements into a structure from the Materials Project or the Crystallography Open Database and relaxing it with the learned potential PET-OMat"}, "ground_state": {"method": "r²SCAN+rVV10", "program": "our DFT code", "energy_above_hull_meV_per_atom": 6, "magnetic_order": "none"}, "notes_on_the_results": {"notes": ["Aligned by the mean electrostatic potential, HSE06's valence-band top lies 0.14 eV below r²SCAN+rVV10's, and its conduction-band bottom 0.10 eV above r²SCAN+rVV10's, whose gap is 0.59 eV with the supercell's settings. These values leave out spin–orbit coupling, which narrows the ground state's gap by 0.21 eV. Unless it is said below, a deep level stays put while those edges move, so its depth changes by that edge's shift.", "The level (0/−1) is shallow: no deeper state of its hole was found by a search that began in PBEsol, and a hydrogen-like model with a calculated band mass of 0.42 free-electron masses binds it by roughly 0.025 eV.", "At a charge of −1, it has 1 Al at 2.01 Å and 3 In at 2.27 Å, where Sb had 1 Al at 2.69 Å and 3 In at 2.82 Å.", "These energies put the crystal 6 meV per atom above its competing phases of other formulas, which is within the functional's error, so it is taken as level with them, which narrows the chemical potentials' range or fixes them.", "With the Fermi level at the valence-band top, the formation energy is 5.05 eV at a charge of +1. By these runs that charge is never stable, and in a larger cell the defect may not keep it.", "The remaining notes are on the crystal's structure and ground state.", "Another structure of this formula, one built by analogy with a form of In₃GaSb₄, in space group I-42m, lies 5 meV per atom below the crystal."]}, "run_times": {"this_property": ["Our DFT code, r²SCAN single point, 2 runs (8 atoms): 11 s (32 k-points) and 18 s (128 k-points) on 4 vCPUs (Intel Xeon).", "Our DFT code, r²SCAN single point with band energies, 3 runs (8 atoms, 5×5×5 k-mesh): from 14 s (bands at 4 k-points) to 20 s (bands at 36 k-points) on 4 vCPUs (Intel Xeon), summing to 49 s.", "Our DFT code, HSE06 single point with band energies (8 atoms, 54 k-points, bands at 2 k-points): 29 s on 16 vCPUs (AMD EPYC).", "Our DFT code, r²SCAN DFPT Γ-point phonons, permittivity and Born charges with their ground state (8 atoms, 128 k-points, 128-point k-mesh for the density and further k-points of its own for the field's response): 39 s on 16 vCPUs (AMD EPYC).", "pydefect, finite-size charge corrections, 7 runs: 2 to 3 s each on 4 vCPUs (Intel Xeon), summing to 17 s.", "Its runs, timed or not, include those on the perfect crystal, and any on an element, but not those behind its hull of competing phases."]}}